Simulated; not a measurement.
{"formula": "BaMg2OsH8", "space_group": "P4_2/mmc", "property": "large polarons", "method": {"name": "r²SCAN, by Fröhlich's model and Feynman's solution of it, from the band masses, the Born charges and the vibrations at Γ", "program": "dft", "known_error": "In our tests on six simple semiconductors and halides, the electrons' coupling lay within 20% of the value that follows from measurements in five (listed by Devreese, arXiv:cond-mat/0004497) and was half of it in CuCl (whose measured phonon we took from memory), and holes, edges of d or f bands and compounds of Pb, Bi or Po weren't tested."}, "notes": ["The values leave out spin–orbit coupling.", "The remaining notes are on the crystal's structure and ground state.", "The gap in r²SCAN is typically 20 to 30% too narrow, by our tests."], "values": {"electron_frohlich_coupling": null, "electron_polaron_binding_meV": null, "electron_polaron_mass_m_e": null, "hole_frohlich_coupling": null, "hole_polaron_binding_meV": null, "hole_polaron_mass_m_e": null, "mean_longitudinal_polar_phonon_meV": null}, "structure": {"cell": {"a": 4.964, "c": 10.809}, "sites": [["Ba", "2c", 0, 0.5, 0], ["Mg", "4i", 0, 0.5, 0.3604], ["Os", "2e", 0, 0, 0.25], ["H", "4g", 0, 0, 0.0936], ["H", "4k", 0.2498, 0.5, 0.5], ["H", "8n", 0.2436, 0.2436, 0.25]], "relaxed_in": "r²SCAN", "starting_structure": "a measured one from the Crystallography Open Database"}, "ground_state": {"method": "r²SCAN", "program": "dft", "energy_above_hull_meV_per_atom": 0, "magnetic_order": "none"}, "notes_on_the_results": {"notes": ["A vibration at Γ is too near zero to tell whether the crystal would distort. It lies at 12i cm⁻¹, and its kinetic energy is 58% Ba, 24% Os and 14% H. The model can't be solved with that vibration. ε∞, which doesn't depend on the vibrations, is 4.22."]}, "run_times": {"this_property": ["r²SCAN DFPT Γ-point phonons, permittivity and Born charges with their ground state (24 atoms, 64 k-points, further k-points of its own for the field's response): 37 s on 16 vCPUs (AMD EPYC).", "r²SCAN single point with band energies, 2 runs (24 atoms, 75 k-points, bands at 49 k-points): 6 to 7 s each on 16 vCPUs (AMD EPYC).", "r²SCAN single point with band energies, 3 runs (24 atoms, 75 k-points): from 9 s (bands at 12 k-points) to 12 s (bands at 9 k-points) on 4 vCPUs (AMD EPYC), summing to 30 s.", "Together these used 15 vCPU-minutes."]}}